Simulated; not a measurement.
{"formula": "CaNi2O4", "space_group": "Pbcm", "property": "relaxed structure and formation energy", "method": {"name": "r²SCAN+U (U = 2.4 eV on Ni)", "program": "dft", "known_error": "On oxides and halides with a U in our tests, it missed measured formation enthalpies by 0.03 eV per atom and volumes by 1% on average. Its competing phases and elements may have used one too. Put on one zero, their energies agreed within 0.13 meV per atom in nine of ten, but about one magnetic run in fifty ended in another state."}, "notes": ["A learned potential took the relaxation's first steps, and DFT finished it. No distortion of lower symmetry was looked for, except any that an order of spins or orbitals brings, so the crystal may be unstable against one.", "The hull is built from a list of measured and predicted phases of these elements, in the same method. Most of those were relaxed by a learned potential and then loosely by DFT, which in a few left the potential's cell as it was.", "The energies of the metals with a U, and of O₂, F₂ and Cl₂, each have a shift that is fitted to measured formation enthalpies.", "A label such as O1 counts that element's sites, in the structure's order.", "The formation energy is relative to fcc Ca, Ni's fitted energy and O₂'s fitted energy.", "In our tests on oxides, the gap in r²SCAN with a U missed measured ones by 0.5 eV on average, and was about as often too wide as too narrow.", "r²SCAN+U can choose the wrong magnetic order, or give one to a crystal that really has none."], "caution": "Some of these results are doubtful; see the notes after them.", "values": {"formation_energy_eV_per_atom": -1.65, "energy_above_hull_meV_per_atom": 29, "band_gap_eV": 0.23, "gap_is_direct": false, "least_direct_gap_eV": 0.52, "density_g_per_cm3": 5.2, "volume_Å3_per_atom": 10.1, "magnetic_order": "ferromagnetic", "kind_of_order_is_decided_in_this_method": true, "net_moment_μB_per_formula_unit": 2.0, "dimensions_of_bonding": 3, "is_polar": false, "nearest_neighbours_Å": {"Ni–O": 1.87, "Ca–O": 2.23}, "neighbours": {"Ca": "8 O at 2.23 to 2.59 Å [1 more O at 3.23 Å]", "Ni": "6 O (5 at 1.87 to 2.13 and 1 at 2.40 Å) [NiO₆ octahedron, uneven bonds, angles 81 to 99°]", "O1": "4 Ni (2 at 1.94 and 2 at 2.40 Å, the nearest two 103° apart) and 2 Ca at 2.59 Å", "O2": "2 Ni at 1.87 Å (133° apart) and 2 Ca at 2.23 and 2.24 Å", "O3": "3 Ni (1 at 1.87, 1 at 1.91 and 1 at 2.13 Å) and 2 Ca at 2.37 and 2.41 Å"}, "shortest_distances_of_other_pairs_Å": {"Ni–Ni": 2.86, "Ca–Ni": 3.02, "Ca–Ca": 3.08}, "lowest_mixture_of_other_formulas": [{"formula": "Ni7O8", "space_group": "Fm-3m", "share_of_atoms": 0.536, "formation_energy_eV_per_atom": -1.166, "structure_is_from": "our own calculations"}, {"formula": "CaO2", "space_group": "C2/c", "share_of_atoms": 0.268, "formation_energy_eV_per_atom": -2.259, "structure_is_from": "OQMD"}, {"formula": "Ca3Ni2O6", "space_group": "R-3c", "share_of_atoms": 0.196, "formation_energy_eV_per_atom": -2.285, "structure_is_by_analogy": true}], "energy_above_that_mixture_meV_per_atom": 29}, "structure": {"cell": {"a": 3.079, "b": 9.678, "c": 9.485}, "sites": [["Ca", "4d", 0.2094, 0.1465, 0.25], ["Ni", "8e", 0.269, 0.6091, 0.5691], ["O", "4c", 0.1241, 0.25, 0], ["O", "4d", 0.2899, 0.8139, 0.25], ["O", "8e", 0.2793, 0.5205, 0.1063]], "relaxed_in": "r²SCAN+U (U = 2.4 eV on Ni)", "before_relaxation": {"source": "a calculated one from the Materials Project", "space_group": "Pbcm", "cell": {"a": 3.139, "b": 9.861, "c": 9.558}, "sites": [["Ca", "4d", 0.1944, 0.1492, 0.25], ["Ni", "8e", 0.2757, 0.6085, 0.5695], ["O", "4c", 0.1017, 0.25, 0], ["O", "4d", 0.3052, 0.8139, 0.25], ["O", "8e", 0.2848, 0.5217, 0.107]]}}, "notes_on_the_results": {"notes": ["Through its 8 O, Ca shares faces with 2 Ca, edges with 10 Ni, and corners with 2 Ca and 4 Ni. Through its 6 O, Ni shares edges with 5 Ca and 5 Ni, and corners with 2 Ca and 3 Ni (Ni–O–Ni 133 to 168°).", "Another structure of this formula, one from the Materials Project in space group Pnma, lies 19 meV per atom below the crystal. That structure has a formation energy of −1.669 eV per atom and 9.9 Å³ per atom, and is listed with 28 atoms in its primitive cell. On its own mesh of k-points, that structure's gap is zero in r²SCAN+U (a full calculation may find another magnetic order, and a gap that differs by about 1 eV).", "The relaxed crystal is itself among the listed phases, one built by analogy with a form of CaFe₂O₄.", "Occupations of the d shells' natural orbitals, out of 1 for each spin, with U = 2.4 eV on Ni: Ni, majority 1.00, 0.99 × 2, 0.98, 0.65 and minority 1.00 × 2, 0.99, 0.36, 0.19.", "The electrons with a U may settle in several states, and this is the lowest that a search found in this cell.", "The band gap is indirect, from Γ to a point near k = (0.2, 0, 0). Both edges of the gap belong to the majority spin. The least direct gap within one spin lies at Γ. Here k is in the reciprocal axes of the conventional cell."]}, "run_times": {"relaxation_and_ground_state": ["The learned potential PET-OMat, first guess at the structure, which DFT may not use (28 atoms): 7 s on 4 vCPUs (Intel Xeon).", "r²SCAN+U single point, 7 runs (28 atoms): from 18 s (20 k-points, spin-polarised, light settings) to 43 s (32 k-points, spin-polarised) on 4 vCPUs (AMD EPYC), summing to 3.8 min.", "r²SCAN+U single point, 52 runs (spin-polarised): from 12 s (28 atoms, 90 k-points, light settings) to 1.8 min (56 atoms, 64 k-points) on 16 vCPUs (AMD EPYC), summing to 31 min.", "r²SCAN+U search for the lowest filling of the orbitals, 3 runs (28 atoms, spin-polarised, light settings): from 38 s (12 k-points) to 2.0 min (10 k-points) on 4 vCPUs (AMD EPYC), summing to 3.4 min.", "r²SCAN+U relaxation, 2 runs (spin-polarised): 40 s (28 atoms, 90 k-points, 6 steps) and 54 s (56 atoms, 64 k-points, 5 steps) on 16 vCPUs (AMD EPYC).", "r²SCAN+U single point with band energies, 3 runs (28 atoms, 128 k-points, spin-polarised): from 26 s (bands at 7 k-points) to 38 s (bands at 87 k-points) on 16 vCPUs (AMD EPYC), summing to 93 s.", "Together these used 9.7 vCPU-hours."]}}